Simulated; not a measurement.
{"formula": "Sr2Ir3PdGe4", "space_group": "P-4m2", "property": "relaxed structure and formation energy", "method": {"name": "r²SCAN", "program": "dft", "known_error": "On alloys and other crystals with few anions or none in our tests, it missed measured formation enthalpies by 0.05 eV per atom and volumes by 1.5% on average. Its competing phases and elements may have used any of our builds. Put on one zero, their energies agreed within 0.13 meV per atom in nine of ten, but about one magnetic run in fifty ended in another state."}, "notes": ["A learned potential took the relaxation's first steps, and DFT finished it. No distortion of lower symmetry was looked for, except any that an order of spins or orbitals brings, so the crystal may be unstable against one.", "The values with spin–orbit coupling rest on a further run, with no atom moved. All the others leave it out.", "The hull is built from a list of measured and predicted phases of these elements, in the same method. Most of those were relaxed by a learned potential and then loosely by DFT, which in a few left the potential's cell as it was.", "In our tests the cohesive energies of 22 transition metals missed by 0.4 eV per atom on average, and a compound carries its elements' errors in proportion.", "The states at the Fermi level are averaged over about 0.1 eV.", "A label such as Ir1 counts that element's sites, in the structure's order.", "Our list of phases has no other structure of this formula, so none was compared."], "structure": {"cell": {"a": 4.351, "c": 10.056}, "sites": [["Sr", "2g", 0, 0.5, 0.253], ["Ir", "1a", 0, 0, 0], ["Ir", "2g", 0, 0.5, 0.6245], ["Pd", "1b", 0.5, 0.5, 0], ["Ge", "1c", 0.5, 0.5, 0.5], ["Ge", "1d", 0, 0, 0.5], ["Ge", "2g", 0, 0.5, 0.872]], "relaxed_in": "r²SCAN", "before_relaxation": {"source": "a calculated one from the Alexandria database", "space_group": "P-4m2", "cell": {"a": 4.405, "c": 10.073}, "sites": [["Sr", "2g", 0, 0.5, 0.253], ["Ir", "1a", 0, 0, 0], ["Ir", "2g", 0, 0.5, 0.6237], ["Pd", "1b", 0.5, 0.5, 0], ["Ge", "1c", 0.5, 0.5, 0.5], ["Ge", "1d", 0, 0, 0.5], ["Ge", "2g", 0, 0.5, 0.8732]]}}, "values": {"formation_energy_eV_per_atom": -0.657, "energy_above_hull_meV_per_atom": 66, "cohesive_energy_eV_per_atom": 5.12, "band_gap_eV": 0.0, "states_at_fermi_level_per_eV_per_atom": 0.62, "unenhanced_sommerfeld_coefficient_mJ_per_K2_per_mol_of_atoms": 1.47, "density_g_per_cm3": 10.02, "volume_Å3_per_atom": 19.04, "magnetic_order": "none", "formation_energy_with_spin_orbit_eV_per_atom": -0.648, "band_gap_with_spin_orbit_eV": 0.0, "states_at_fermi_level_with_spin_orbit_per_eV_per_atom": 0.59, "dimensions_of_bonding": 3, "is_polar": false, "nearest_neighbours_Å": {"Ir–Ge": 2.49, "Pd–Ge": 2.53, "Sr–Ge": 3.3}, "neighbours": {"Sr": "8 Ge (4 at 3.30 and 4 at 3.32 Å), 6 Ir (4 at 3.31 and 2 at 3.35 Å) and 2 Pd at 3.35 Å [1 more Ge at 3.83 Å]", "Ir1": "4 Ge at 2.53 Å, 4 Pd at 3.08 Å and 4 Sr at 3.35 Å", "Ir2": "5 Ge (1 at 2.49 and 4 at 2.51 Å) and 4 Sr at 3.31 Å", "Pd": "4 Ge at 2.53 Å, 4 Ir at 3.08 Å and 4 Sr at 3.35 Å", "Ge1 and Ge2": "4 Ir at 2.51 Å, 4 Ge at 3.08 Å and 4 Sr at 3.30 Å", "Ge3": "3 Ir (1 at 2.49 and 2 at 2.53 Å), 2 Pd at 2.53 Å and 4 Sr at 3.32 Å [1 more Sr at 3.83 Å]"}, "shortest_distances_of_other_pairs_Å": {"Ir–Ir": 3.97}, "lowest_mixture_of_other_formulas": [{"formula": "SrIr2Ge2", "space_group": "I4/mmm", "share_of_atoms": 0.75, "formation_energy_eV_per_atom": -0.721, "structure_is_from": "the Materials Project"}, {"formula": "SrPd2Ge2", "space_group": "I4/mmm", "share_of_atoms": 0.25, "formation_energy_eV_per_atom": -0.731, "structure_is_from": "the Materials Project"}], "energy_above_that_mixture_meV_per_atom": 66}, "notes_on_the_results": {"notes": ["The formation energy is relative to fcc Sr (ferromagnetic in r²SCAN, unlike the real metal; the moments lower that metal by about 8 meV per Sr atom), fcc Ir, fcc Pd (ferromagnetic in r²SCAN, unlike the real metal; the moments lower that metal by about 10 meV per Pd atom) and diamond Ge.", "No lower state came from starting with parallel or opposed spins."]}, "run_times": {"relaxation_and_ground_state": ["The learned potential PET-MAD, first guess at the structure, which DFT may not use (10 atoms): 12 s on 4 vCPUs (AMD EPYC).", "r²SCAN single point, 9 runs (10 atoms): from 14 s (200 k-points, light settings) to 36 s (192 k-points, spin-polarised, light settings) on 4 vCPUs (AMD EPYC), summing to 3.5 min.", "r²SCAN single point, 3 runs (20 atoms, spin-polarised, light settings): from 20 s (100 k-points) to 33 s (128 k-points) on 16 vCPUs (AMD EPYC), summing to 73 s.", "r²SCAN relaxation (10 atoms, 196 k-points, 5 steps): 36 s on 4 vCPUs (AMD EPYC).", "r²SCAN relaxation (10 atoms, 486 k-points, 4 steps): 17 s on 16 vCPUs (AMD EPYC).", "r²SCAN single point with band energies (10 atoms, 256 k-points, bands at 126 k-points): 17 s on 16 vCPUs (AMD EPYC).", "r²SCAN single point with density of states (10 atoms, 147 k-points, 1,176-point k-mesh for the density of states): 44 s on 4 vCPUs (AMD EPYC).", "r²SCAN+SOC single point with density of states (10 atoms, 147 k-points, 1,176-point k-mesh for the density of states): 41 s on 16 vCPUs (AMD EPYC).", "Together these used 60 vCPU-minutes."]}}